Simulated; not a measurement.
{"formula": "Co3NiSi8", "space_group": "Pm-3m", "property": "electric field gradients and quadrupole couplings", "method": {"name": "r²SCAN", "program": "dft", "known_error": "In our tests on 74 crystals, 83 quadrupole couplings of various elements lay typically 10% from the measured ones, and within 25% four times in five, though small ones can be far off."}, "caution": "Some of these results are doubtful; see the notes after them.", "values": {"sites": null}, "structure": {"cell": {"a": 5.324}, "sites": [["Co", "3c", 0, 0.5, 0.5], ["Ni", "1a", 0, 0, 0], ["Si", "8g", 0.2521, 0.2521, 0.2521]], "relaxed_in": "r²SCAN", "starting_structure": "an ordered model of a disordered alloy, made by putting other elements into a structure from the Materials Project or the Crystallography Open Database and relaxing it with the learned potential PET-OMat"}, "ground_state": {"method": "r²SCAN", "program": "dft", "energy_above_hull_meV_per_atom": 0, "magnetic_order": "none"}, "notes_on_the_results": {"notes": ["The gradients are for atoms at rest. Vzz is the tensor's principal value of largest size, in 10²¹ V/m², and η its asymmetry. C_Q is the size of eQVzz/h, for ⁵⁹Co, which has spin 7/2 and Q = +420 mb (Stone, IAEA, INDC(NDS)-0833, 2021). None is given as a value, since a gradient at Co didn't settle.", "The gradient at Co didn't settle, since its Vzz of about −0.32 changes by 0.10 on a coarser mesh of k-points.", "Vzz at other sites: Ni 0 by symmetry, Si +1.14.", "At another element's site that isn't called unsure, a coarser mesh of k-points may change the gradient by up to a quarter, or by 0.04 × 10²¹ V/m² where it is small."]}, "run_times": {"this_property": ["r²SCAN single point with electric field gradients, 2 runs (12 atoms): 11 s (686 k-points) and 13 s (1,372 k-points) on 4 vCPUs (AMD EPYC)."]}}